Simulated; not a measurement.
{"formula": "Ba2Cu3P4", "space_group": "Ibam", "property": "surface energy and work function", "of": {"face": "(0 1 0)", "termination": "half a plane of Cu, with Ba at 1.35 Å beneath it as cut"}, "method": {"name": "r²SCAN on a slab", "program": "dft", "known_error": "In our r²SCAN tests, work functions were 0.2 eV too low on average and up to 0.7 (37 faces of 16 crystals), and five elements' mean surface energies within 21% of measurement; compounds' are untested."}, "notes": ["The surface stress is rough: in our test on one face of a metal, it went from 0.8 to 1.9 N/m with the mesh and the thickness.", "The cut leaves half of one plane on each side, and a face that ends in a whole plane can have very different values.", "The cut breaks 13.8 Ba–P (3.24 to 3.40 Å), 6.9 Cu–P (2.49 Å) and 3.5 Cu–Cu (2.70 Å) bonds per nm², for the two new faces together.", "The slab is bare and stoichiometric. A learned potential (PET-OMat) chose its cut and starting positions, from which r²SCAN relaxed it. A reconstruction may have been missed, and no other thickness was tried."], "structure": {"cell": {"a": 9.341, "b": 12.358, "c": 6.193}, "sites": [["Ba", "8j", 0.202, 0.3911, 0], ["Cu", "4a", 0, 0, 0.25], ["Cu", "8g", 0, 0.2187, 0.25], ["P", "8j", 0.1324, 0.1215, 0], ["P", "8j", 0.1329, 0.6613, 0]], "relaxed_in": "r²SCAN", "starting_structure": "a calculated one from the Materials Project", "slab": {"atoms": 72, "thickness_A": 12.4, "surface_cell": {"a": 6.19, "b": 18.68, "gamma": 90.0}}}, "values": {"surface_energy_J_per_m2": 0.61, "work_function_eV": 2.66, "tensile_surface_stress_averaged_over_directions_N_per_m": 0.6, "outer_atoms_move_out_from_slab_middle_A": {"Cu": -0.54}}, "ground_state": {"method": "r²SCAN", "program": "dft", "energy_above_hull_meV_per_atom": 0, "magnetic_order": "none"}, "notes_on_the_results": {"notes": ["Another cut of this face gives 0.61 J/m², as the mean of its two sides."]}, "run_times": {"this_property": ["The learned potential PET-OMat, first guess at the structure, which DFT may not use (18 atoms): 7 s on 4 vCPUs (AMD EPYC).", "The learned potential PET-OMat, screening and relaxations of candidate slabs, 3 runs (at most 112 atoms): from 86 s (1 face) to 6.4 min (13 faces) on 16 vCPUs (AMD EPYC), summing to 9.6 min.", "r²SCAN relaxation in a fixed cell, 5 runs (cell with vacuum): from 35 s (36 atoms, 24 k-points, 4 steps) to 3.1 min (90 atoms, 12 k-points, 9 steps) on 16 vCPUs (AMD EPYC), summing to 6.9 min.", "r²SCAN single point, 9 runs: from 26 s (18 atoms, 9×9×9 k-mesh) to 2.9 min (90 atoms, 24 k-points, cell with vacuum) on 16 vCPUs (AMD EPYC), summing to 11 min.", "Together these used 7.4 vCPU-hours.", "These runs were for 5 cuts of its faces together."]}}